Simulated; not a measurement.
{"formula": "Sc2Cu2In", "space_group": "P4/mbm", "property": "shifts of the vibrations at Γ with pressure", "method": {"name": "harmonic modes at Γ, from force constants by perturbation theory in r²SCAN, in cells with 2% less and more volume, with the shape and atoms relaxed", "program": "The DFT code, with our own scripts for the modes and their slopes", "known_error": "In our only test on a metal, Sb, the slope was nearly twice the measured one, while in 14 insulators without moments, half of 62 measured slopes, all under 10 cm⁻¹ per GPa, were met within 0.4."}, "notes": ["A Grüneisen parameter is −d ln ν/d ln V, and a slope is that times the frequency over the bulk modulus, both at zero pressure and 0 K.", "In our tests, two codes' Grüneisen parameters differed by up to 0.15 for lines above 170 cm⁻¹, and mostly by up to 0.4 for those from 90 to 150, and none under 90 was compared. For a line near 90 cm⁻¹ that pressure softens fast, they were −5.9 and −4.4.", "In our tests on 20 non-magnetic metals in r²SCAN, 1.5 times the k-points along each axis changed the highest line's Grüneisen parameter by 3% or less in 18, and by 10 and 14% in the other two.", "The k-points can move a metal's low modes far: in our tests a denser mesh raised one by half in one metal, and made a large imaginary one real in another."], "caution": "Some of these results are doubtful; see the notes after them.", "structure": {"cell": {"a": 7.209, "c": 3.444}, "sites": [["Sc", "4g", 0.1681, 0.6681, 0], ["Cu", "4h", 0.377, 0.877, 0.5], ["In", "2b", 0, 0, 0.5]], "relaxed_in": "r²SCAN", "starting_structure": "a calculated one from the Materials Project"}, "values": {"highest_mode_slope_cm-1_per_GPa": 4.5, "highest_mode_gruneisen_parameter": 1.73, "least_gruneisen_parameter_of_modes_from_50_cm-1": 0.9, "modes": [{"frequency_cm-1": 87, "symmetry": "A1u", "allowed_in": "neither Raman nor infrared", "gruneisen_parameter": 1.5, "slope_cm-1_per_GPa": 1.4, "kinetic_energy_and_motion": "In 100%"}, {"frequency_cm-1": 96, "symmetry": "Eu", "allowed_in": "infrared", "gruneisen_parameter": 1.7, "slope_cm-1_per_GPa": 1.8, "kinetic_energy_and_motion": "In 71%"}, {"frequency_cm-1": 103, "symmetry": "A2u", "allowed_in": "infrared", "gruneisen_parameter": 1.4, "slope_cm-1_per_GPa": 1.5, "kinetic_energy_and_motion": "In 64%, Cu 29%"}, {"frequency_cm-1": 111, "symmetry": "A2g", "allowed_in": "neither Raman nor infrared", "gruneisen_parameter": 1.4, "slope_cm-1_per_GPa": 1.7, "kinetic_energy_and_motion": "Cu 62%, Sc 38%"}, {"frequency_cm-1": 118, "symmetry": "B1g", "allowed_in": "Raman", "gruneisen_parameter": 1.7, "slope_cm-1_per_GPa": 2.2, "kinetic_energy_and_motion": "Cu 71%, Sc 29%"}, {"frequency_cm-1": 130, "symmetry": "Eu", "allowed_in": "infrared", "gruneisen_parameter": 1.6, "slope_cm-1_per_GPa": 2.3, "kinetic_energy_and_motion": "In 59%, Cu 35%"}, {"frequency_cm-1": 131, "symmetry": "B1u", "allowed_in": "neither Raman nor infrared", "gruneisen_parameter": 1.7, "slope_cm-1_per_GPa": 2.4, "kinetic_energy_and_motion": "Cu 92%"}, {"frequency_cm-1": 135, "symmetry": "Eg", "allowed_in": "Raman", "gruneisen_parameter": 1.4, "slope_cm-1_per_GPa": 2.0, "kinetic_energy_and_motion": "Cu 82%, Sc 18%"}, {"frequency_cm-1": 142, "symmetry": "A1g", "allowed_in": "Raman", "gruneisen_parameter": 0.9, "slope_cm-1_per_GPa": 1.4, "kinetic_energy_and_motion": "Cu 54%, Sc 46%"}, {"frequency_cm-1": 153, "symmetry": "Eu", "allowed_in": "infrared", "gruneisen_parameter": 1.8, "slope_cm-1_per_GPa": 3.0, "kinetic_energy_and_motion": "Cu 71%, In 22%"}, {"frequency_cm-1": 188, "symmetry": "B1u", "allowed_in": "neither Raman nor infrared", "gruneisen_parameter": 1.51, "slope_cm-1_per_GPa": 3.1, "kinetic_energy_and_motion": "Sc 92%"}, {"frequency_cm-1": 190, "symmetry": "Eg", "allowed_in": "Raman", "gruneisen_parameter": 1.83, "slope_cm-1_per_GPa": 3.8, "kinetic_energy_and_motion": "Sc 82%, Cu 18%"}, {"frequency_cm-1": 192, "symmetry": "B1g", "allowed_in": "Raman", "gruneisen_parameter": 1.72, "slope_cm-1_per_GPa": 3.6, "kinetic_energy_and_motion": "Sc 71%, Cu 29%"}, {"frequency_cm-1": 197, "symmetry": "A2g", "allowed_in": "neither Raman nor infrared", "gruneisen_parameter": 2.05, "slope_cm-1_per_GPa": 4.4, "kinetic_energy_and_motion": "Sc 62%, Cu 38%"}, {"frequency_cm-1": 201, "symmetry": "B2g", "allowed_in": "Raman", "gruneisen_parameter": 1.57, "slope_cm-1_per_GPa": 3.4, "kinetic_energy_and_motion": "Cu 98%"}, {"frequency_cm-1": 202, "symmetry": "Eu", "allowed_in": "infrared", "gruneisen_parameter": 1.79, "slope_cm-1_per_GPa": 3.9, "kinetic_energy_and_motion": "Sc 75%"}, {"frequency_cm-1": 219, "symmetry": "A2u", "allowed_in": "infrared", "gruneisen_parameter": 1.96, "slope_cm-1_per_GPa": 4.6, "kinetic_energy_and_motion": "Sc 66%, Cu 32%"}, {"frequency_cm-1": 221, "symmetry": "Eu", "allowed_in": "infrared", "gruneisen_parameter": 1.82, "slope_cm-1_per_GPa": 4.3, "kinetic_energy_and_motion": "Sc 69%, Cu 30%"}, {"frequency_cm-1": 223, "symmetry": "B2g", "allowed_in": "Raman", "gruneisen_parameter": 1.87, "slope_cm-1_per_GPa": 4.5, "kinetic_energy_and_motion": "Sc 98%"}, {"frequency_cm-1": 242, "symmetry": "A1g", "allowed_in": "Raman", "gruneisen_parameter": 1.73, "slope_cm-1_per_GPa": 4.5, "kinetic_energy_and_motion": "Sc 54%, Cu 46%"}], "bulk_modulus_GPa": 93, "percent_change_of_axes_for_1_percent_of_volume": {"a": 0.28, "c": 0.45}}, "ground_state": {"method": "r²SCAN", "program": "dft", "energy_above_hull_meV_per_atom": 0, "magnetic_order": "none"}, "notes_on_the_results": {"notes": ["If it's really a metal, free electrons largely hide the infrared lines.", "Its harmonic spectrum, by frozen waves, has a mode of 42i cm⁻¹ at Z, so the crystal may distort at 0 K, and all of this is for the undistorted structure."]}, "run_times": {"this_property": ["r²SCAN relaxation in a fixed cell, 5 runs (10 atoms, 504 k-points): from 9 s (1 step) to 15 s (4 steps) on 16 vCPUs (AMD EPYC), summing to 59 s.", "r²SCAN DFPT Γ-point phonons with their ground state, 3 runs (10 atoms, 504 k-points): 9.2 to 16 min each on 16 vCPUs, summing to 36 min.", "Together these used 9.8 vCPU-hours."]}}